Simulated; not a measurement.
{"formula": "ZnRh2Te4", "space_group": "Fd-3m", "property": "phonon spectrum", "method": {"name": "harmonic phonons by finite displacements in r²SCAN+rVV10", "program": "The DFT code for the forces and phonopy 4.13 for the interpolation, with our own scripts for the force constants and sums", "known_error": "In our tests of r²SCAN on insulators without moments, the highest optical frequency at Γ, without any longitudinal shift, was typically 1.3% from the measured one (91 crystals) and the entropy at 298 K 1.2% (62), with nine in ten within about 6 and 4%, but one soft polar mode was 30% too low."}, "notes": ["The force constants are from frozen waves at 3 distinct wavevectors, on a superlattice that is at least 15 Å across.", "The band gap in r²SCAN+rVV10 is too small for Born charges, so the LO–TO splitting is left out near Γ, and the top of each band of modes may be too low. So may the highest frequency, and any gap between the bands may be too wide or not be real.", "The sums over the modes are given whether or not the crystal survives to each temperature, and leave out anharmonicity and thermal expansion.", "An instability between the calculated wavevectors could be missed, as could a weak one to a uniform strain.", "The Debye temperature is that of a Debye spectrum with the same mean frequency, and can lie far from the usual one, which rests on the sound waves.", "The dispersion's lines are in the reciprocal axes of the conventional cell, and run from Γ up to the wave that doubles the primitive cell. A point with * is interpolated, which is least sure for the lowest branches, and can make a real mode imaginary. Without the LO–TO splitting, its longitudinal modes may be too low at ζ = 0, and any interpolated point is less sure.", "The values leave out spin–orbit coupling.", "The remaining notes are on the crystal's structure and ground state.", "With spin–orbit coupling a gap in r²SCAN+rVV10 is usually too narrow, so it needn't be nearer the real one than the gap without."], "caution": "Some of these results are doubtful; see the notes after them.", "values": {"has_imaginary_modes": false, "highest_frequency_cm-1": 232, "optical_frequencies_at_gamma_cm-1": [76, 76, 76, 90, 90, 90, 90, 90, 90, 125, 125, 125, 132, 132, 133, 133, 155, 155, 155, 156, 162, 162, 162, 179, 182, 182, 182, 200, 200, 205, 205, 205, 209, 209, 209, 224, 232, 232, 232], "frequencies_at_zone_boundary_cm-1": {"L": [42, 42, 63, 63, 70, 86, 86, 89, 98, 103, 106, 106, 110, 116, 116, 131, 133, 133, 135, 135, 155, 155, 157, 160, 167, 167, 168, 177, 177, 187, 197, 197, 198, 198, 199, 205, 205, 205, 219, 229, 229, 231], "X": [57, 57, 60, 60, 87, 87, 90, 90, 100, 100, 102, 102, 115, 115, 124, 124, 134, 134, 134, 134, 149, 149, 155, 155, 172, 172, 174, 174, 179, 179, 191, 191, 194, 194, 199, 199, 206, 206, 222, 222, 224, 224]}, "dispersion_cm-1": {"(ζ, 0, 0)": {"ζ = 0": [0, 0, 0, 76, 76, 76, 90, 90, 90, 90, 90, 90, 125, 125, 125, 132, 132, 133, 133, 155, 155, 155, 156, 162, 162, 162, 179, 182, 182, 182, 200, 200, 205, 205, 205, 209, 209, 209, 224, 232, 232, 232], "ζ = 1/2*": [32, 32, 54, 73, 73, 84, 86, 90, 90, 93, 93, 98, 119, 127, 127, 132, 133, 133, 134, 149, 149, 151, 152, 158, 167, 167, 178, 179, 179, 182, 197, 199, 200, 200, 203, 203, 207, 207, 220, 229, 229, 231], "ζ = 1": [57, 57, 60, 60, 87, 87, 90, 90, 100, 100, 102, 102, 115, 115, 124, 124, 134, 134, 134, 134, 149, 149, 155, 155, 172, 172, 174, 174, 179, 179, 191, 191, 194, 194, 199, 199, 206, 206, 222, 222, 224, 224]}, "(ζ, ζ, 0)": {"ζ = 0": [0, 0, 0, 76, 76, 76, 90, 90, 90, 90, 90, 90, 125, 125, 125, 132, 132, 133, 133, 155, 155, 155, 156, 162, 162, 162, 179, 182, 182, 182, 200, 200, 205, 205, 205, 209, 209, 209, 224, 232, 232, 232], "ζ = 1/2*": [40, 46, 62, 70, 76, 81, 84, 91, 91, 96, 96, 111, 115, 125, 126, 129, 129, 134, 134, 140, 142, 155, 157, 163, 166, 167, 174, 176, 177, 185, 196, 197, 197, 200, 201, 202, 203, 207, 218, 228, 228, 228], "ζ = 1": [57, 57, 60, 60, 87, 87, 90, 90, 100, 100, 102, 102, 115, 115, 124, 124, 134, 134, 134, 134, 149, 149, 155, 155, 172, 172, 174, 174, 179, 179, 191, 191, 194, 194, 199, 199, 206, 206, 222, 222, 224, 224]}, "(ζ, ζ, ζ)": {"ζ = 0": [0, 0, 0, 76, 76, 76, 90, 90, 90, 90, 90, 90, 125, 125, 125, 132, 132, 133, 133, 155, 155, 155, 156, 162, 162, 162, 179, 182, 182, 182, 200, 200, 205, 205, 205, 209, 209, 209, 224, 232, 232, 232], "ζ = 1/4*": [25, 25, 52, 73, 74, 74, 89, 89, 93, 93, 93, 96, 123, 123, 128, 133, 133, 134, 134, 138, 155, 155, 156, 163, 163, 163, 176, 180, 180, 183, 198, 198, 202, 203, 203, 206, 206, 208, 221, 231, 231, 232], "ζ = 1/2": [42, 42, 63, 63, 70, 86, 86, 89, 98, 103, 106, 106, 110, 116, 116, 131, 133, 133, 135, 135, 155, 155, 157, 160, 167, 167, 168, 177, 177, 187, 197, 197, 198, 198, 199, 205, 205, 205, 219, 229, 229, 231]}}, "density_of_states": {"bin_width_cm-1": 20, "percent_of_modes": [0, 1, 4, 8, 12, 7, 15, 9, 13, 13, 11, 8]}, "mean_frequency_cm-1": 146, "mean_frequency_by_element_cm-1": {"Zn": 129, "Rh": 179, "Te": 134}, "debye_temperature_of_the_mean_frequency_K": 280, "widest_gap_cm-1": 9, "branch_groups": [{"branches": 38, "range_cm-1": [0, 209], "kinetic_energy_percent": {"Te": 61, "Rh": 24, "Zn": 16}}, {"branches": 4, "range_cm-1": [218, 232], "kinetic_energy_percent": {"Rh": 76, "Te": 23}}], "zero_point_energy_meV_per_atom": 27.2, "vibrational_free_energy_meV_per_atom": {"50 K": 27, "100 K": 22, "200 K": 1, "298 K": -32, "600 K": -175, "1000 K": -424}, "vibrational_entropy_J_per_K_mol_atoms": {"50 K": 4.0, "100 K": 12.9, "200 K": 27.0, "298 K": 36.3, "600 K": 53.3, "1000 K": 66.0}, "isochoric_heat_capacity_J_per_K_mol_atoms": {"50 K": 8.2, "100 K": 17.3, "200 K": 22.6, "298 K": 23.8, "600 K": 24.7, "1000 K": 24.8}, "isochoric_specific_heat_at_298_K_J_per_g_K": 0.213, "mean_on_site_force_constant_N_per_m": {"Zn": 71, "Rh": 212, "Te": 152}, "rms_displacement_along_one_axis_at_298_K_Å": {"Zn": 0.104, "Rh": 0.075, "Te": 0.081}, "rms_displacement_along_one_axis_at_0_K_Å": {"Zn": 0.048, "Rh": 0.034, "Te": 0.034}}, "structure": {"origin_choice": 2, "cell": {"a": 11.166}, "sites": [["Zn", "8a", 0.125, 0.125, 0.125], ["Rh", "16d", 0.5, 0.5, 0.5], ["Te", "32e", 0.263, 0.263, 0.263]], "relaxed_in": "r²SCAN+rVV10", "starting_structure": "a calculated one from the Open Quantum Materials Database"}, "ground_state": {"method": "r²SCAN+rVV10", "program": "dft", "energy_above_hull_meV_per_atom": 52, "magnetic_order": "none"}, "notes_on_the_results": {"notes": ["With so small a gap the electrons are smeared by 0.15 eV, as a metal's are, which can put some of them across it.", "The zone's boundary is listed only where a wave doubles the cell. The softest mode there has 68% of its kinetic energy on Te and 26% on Rh, and moves the atoms mostly across the wavevector.", "The remaining notes are on the crystal's structure and ground state.", "In r²SCAN+rVV10, a gap as narrow as this crystal's is often half the real one, or less.", "Spin–orbit coupling takes the ground state's density of states at the Fermi level from 0.00 to 0.22 per eV per atom."]}, "run_times": {"this_property": ["r²SCAN+rVV10 single point (14 atoms, 128 k-points): 13 s on 4 vCPUs (AMD EPYC).", "r²SCAN+rVV10 single point, 14 runs: from 23 s (14 atoms, 128 k-points) to 61 s (28 atoms, 64 k-points) on 16 vCPUs (AMD EPYC), summing to 10 min.", "phonopy, phonon spectrum and thermal properties from given force constants (14 atoms): 1 s on 4 vCPUs (Intel Xeon).", "phonopy, phonon density of states from given force constants (14 atoms): 1 s on 4 vCPUs (Intel Xeon).", "phonopy, phonon dispersion from given force constants (14 atoms): 1 s on 4 vCPUs (Intel Xeon).", "Together these used 2.7 vCPU-hours."]}}